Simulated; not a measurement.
{"fragment": "H", "formula": "H", "covered_by": "H*, 12 in the cell, or 10.7 a nm²", "face": "Mo(110)", "about": "Part of a network of reactions for the thermal atomic layer deposition of Mo on itself. The slab was cut from the crystal at rev-vdW-DF2's lattice (a = 3.149 Å), and is 6.7 Å thick, with its lowest 50% of atoms held. In rev-vdW-DF2's tests of this slab with Cl, CO and an adatom, a finer k-mesh than the energies' moved an energy of adsorption by up to 0.03 eV (1.5%), a wider cell (where the site was the same) by 0.02 eV (0.8%), and more held layers by 0.02 eV (0.9%), where the percentages are of those energies' mean size. ", "method": "Plane-wave PAW DFT in our DFT code. rev-vdW-DF2 made the structures and vibrations, from starts that learned potentials proposed, and r²SCAN+rVV10, optB88-vdW and RPBE are single points on those structures. optB88-vdW is close kin to rev-vdW-DF2, so their agreement shows little. RPBE has no dispersion, so it binds large fragments too weakly, to the slab and to each other. A star marks what is adsorbed. Energies are electronic, with no zero-point energy unless they say so. PET-MAD ran with D3 dispersion. The slab is Mo64, with its lowest 32 atoms held, in a cell of 1.12 nm² by 20 Å, with a dipole correction. Its k-mesh is 2×2 shifted for structures and 3×3 for energies, which are extrapolated from a Gaussian smearing of 0.2 eV. Each energy had a search for lower electronic states. rev-vdW-DF2's also tested for a magnet, and the other methods have spin only where it found one. In a bond or a structure the slab's atoms are marked (s) and the layer's (l), and z is from the slab's highest atom under the layer alone. Atoms count as bonded within 1.22 times the sum of their covalent radii plus 0.1 Å, and hollows of different stacking aren't told apart. Wavenumbers are with the slab held still, so by the reduced mass the stretch of a bond to one of its atoms is too low, by up to about half where that atom is much the lighter. The layer is held still too, so the stretch of a heavy atom's bond to one of its light atoms can be several times too low. The layer's copies are spectators, and whatever the equation names is added to them. Every structure has that same count, which stay whole on the slab but are arranged anew, and its energy is taken against the layer alone, as its own search arranged it, which needn't be the lowest way. What is added can squeeze the spectators into the rest of a small cell, which can cost more than on a wide face at this coverage. Only a metal atom that is added, bare or in a complex, may bond to spectators, and not if one of its ligands is their like. Any other bond to one counts as another species, and so as another step. Whether such a layer would form, or last at a process's temperature, isn't tested here.", "the_layer_alone_in_rev-vdW-DF2": {"copies_by_their_bonds": {"H to 3 Mo": 12}}, "known_errors": ["Against 9 binding energies of H, O and small molecules on Ru, Rh and Ir, derived from measurements, the mean absolute error was 0.33 eV (29% of the mean size) in rev-vdW-DF2, 0.49 (43%) in r²SCAN+rVV10, 0.33 (29%) in optB88-vdW and 0.29 (25%) in RPBE. In rev-vdW-DF2, all of them were too strong. RPBE's error is mostly that of NH₃ and two alkanes, which it binds too weakly or not at all. In rev-vdW-DF2, 7 differences between them of over 0.2 eV (0.61 on average) were 25% off, and 100% had the right sign. So rev-vdW-DF2 missed our pass mark (0.2 eV and 25%, with differences under 50% off and 85% right in sign). Trends between faces are barely tested. No measured case had a halogen, a precursor or a large ligand, or was on Mo or a compound.", "That check is of clean faces. Among spectators only two values were checked, water's binding among O on Ru and CO's barrier to burning among O on Rh (with 0.44 of a layer, against the measured 0.5), and the mean absolute error was 0.18 eV (20% of the mean size) in rev-vdW-DF2, 0.33 (37%) in r²SCAN+rVV10, 0.18 (21%) in optB88-vdW and 0.27 (30%) in RPBE. These are too few for a pass.", "A lower arrangement may exist. A fragment that is no step's reactant has seldom had such a start.", "Of 161 random states and tops on covered faces, a search twice as long from another seed found one lower by over 0.1 eV for 29 (18%), by 1.12 eV at most, and only a higher one for 25. It found one for 1 of the 2 that had none.", "In 14 random cases with no spin in the narrower cells, VASP's r²SCAN+rVV10 gave the saddles' heights over their two ends within 0.008 eV of this program's on average (1.0% of their mean size), and 0.04 eV at worst."], "search": "The learned potential PET-MAD relaxed 56 starts, and then 32 changes to the lowest. Another learned potential relaxed the lowest again. DFT relaxed 4 of the proposed structures.", "reaction": "0.5 H2(g) → H*", "its_energy_eV": {"covered": {"rev-vdW-DF2": -0.64, "r²SCAN+rVV10": -0.75, "optB88-vdW": -0.6, "RPBE": -0.5, "range": "0.25 eV, 40% of their mean size (0.15 eV without RPBE)", "signs": "agree"}, "clean": {"rev-vdW-DF2": -0.7, "r²SCAN+rVV10": -0.81, "optB88-vdW": -0.67, "RPBE": -0.58}}, "rise_from_the_clean_face_eV": {"rev-vdW-DF2": 0.07, "r²SCAN+rVV10": 0.07, "optB88-vdW": 0.08, "RPBE": 0.08, "range": "0.01 eV, of values near zero (0.01 eV without RPBE)", "signs": "agree"}, "in_rev-vdW-DF2": {"bonded": "H to 3 Mo", "bonded_on_the_clean_face": "H to 3 Mo", "bonds_to_the_slab_Å": {"H1–Mo(s)": [1.9, 2.03, 2.03]}, "bader_charge_e": -0.44, "work_function_eV": {"the_layer_alone": 4.84, "with_it": 4.84}, "wavenumbers_cm-1": "795 836 1257", "to_the_nearest_spectators_Å": ["H1–H(l) 2.70", "H1–H(l) 2.70", "H1–H(l) 2.74"], "structure_Å": "H1 0.00 0.00 1.06; Mo(s) 1.42 0.95 -0.03; Mo(s) -0.42 -1.65 -0.03; Mo(s) -1.29 0.91 0.00; H(l) 0.88 -2.56 1.07; H(l) 2.70 0.02 1.07; H(l) -2.74 0.01 1.07"}, "run_times": ["a search for a fragment's layers with the learned potential PET-MAD (90 atoms): 822 s on 16 vCPUs (AMD EPYC).", "anneals by molecular dynamics, and relaxations with a learned potential, and not DFT (76 atoms): 95 s on one shared H100.", "relaxations with a learned potential, and not DFT, 2 runs (76 to 77 atoms): 1 to 2 s each on one shared H100.", "rev-vdW-DF2 relaxation of a slab in our DFT code, 8 runs (76 to 77 atoms): 29 to 35 s each on 16 vCPUs (AMD EPYC).", "rev-vdW-DF2 single point on a slab in our DFT code, with a search for lower electronic states, 4 runs (76 to 77 atoms): 18 to 333 s each on 16 vCPUs (AMD EPYC).", "a search for a fragment's poses with the learned potential PET-MAD (65 atoms): 28 s on 16 vCPUs (AMD EPYC).", "a search for a fragment's poses among spectators with the learned potential PET-MAD (77 atoms): 90 s on 16 vCPUs (AMD EPYC).", "r²SCAN+rVV10 single point on a slab in our DFT code, with a search for lower electronic states, 2 runs (76 to 77 atoms): 103 to 110 s each on 16 vCPUs (AMD EPYC).", "optB88-vdW single point on a slab in our DFT code, with a search for lower electronic states, 2 runs (76 to 77 atoms): 31 to 34 s each on 16 vCPUs (AMD EPYC).", "RPBE single point on a slab in our DFT code, with a search for lower electronic states, 2 runs (76 to 77 atoms): 27 to 35 s each on 16 vCPUs (AMD EPYC).", "rev-vdW-DF2 force constants of an adsorbate by finite differences in our DFT code (77 atoms): 62 s on 16 vCPUs (AMD EPYC)."]}